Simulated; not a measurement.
{"formula": "BaLaCuSe2S", "space_group": "Cmcm", "property": "Seebeck coefficient against doping and temperature", "of": {"carriers": "electrons"}, "method": {"name": "Boltzmann equation at a constant relaxation time, on r²SCAN's bands with spin–orbit coupling and without rVV10", "program": "The DFT code and BoltzTraP2 26.3.1", "known_error": "In our only tests with gaps over 1 eV in r²SCAN, on three oxides and TiCoSb, whose gaps reach 2.2 eV, it fell short of all 14 measured coefficients, typically by a third. Our checks add no k-points between the lines that a note describes, so a value can occasionally be off by several times what they show, above all where many bands cross near an edge, as in a supercell."}, "notes": ["Each mass is that of one parabolic band with as many electrons and the same conductivity or Seebeck coefficient.", "The values without an axis are for grains of all orientations side by side.", "While one sign of carrier conducts, the coefficient depends on how the relaxation time changes with energy, and not on its length. The second set of values has scattering in proportion to the density of states, which in doped crystals missed measurements by more, nearly always falling short, and sometimes had the wrong sign.", "The highest power factor is sought among the dopings of 10¹⁷ to 10²¹ per cm³ that give the coefficient the carriers' own sign, and leave the Fermi level within 0.5 eV of the gap.", "Doping only moves the Fermi level in the static crystal's bands, which is crude at 10²¹ per cm³. Phonon drag and polarons are left out, and whether the crystal can be so doped or so heated isn't calculated.", "The remaining notes are on the crystal's structure and ground state.", "r²SCAN+rVV10 puts Cu's and Ag's filled d levels too high, so such a compound's gap is typically 0.6 to 1.1 eV too narrow, and can close."], "caution": "Some of these results are doubtful; see the notes after them.", "values": {"net_doping_per_cm3": [1e+18, 1e+19, 1e+20, 1e+21], "seebeck_coefficient_microvolt_per_K": {"300 K": [-433, -240, -84, null], "600 K": [-523, -327, -147, null], "900 K": [-576, -380, -192, null]}, "seebeck_coefficient_with_scattering_by_density_of_states_microvolt_per_K": {"300 K": [-389, -199, -57, null], "600 K": [-476, -281, -108, null], "900 K": [-527, -330, -146, null]}, "seebeck_coefficient_by_axis_microvolt_per_K": {"a": {"300 K": [-434, -241, -85, null], "600 K": [-525, -328, -148, null], "900 K": [-579, -382, -194, null]}, "b": {"300 K": [-434, -241, -84, null], "600 K": [-524, -327, -146, null], "900 K": [-575, -378, -190, null]}, "c": {"300 K": [-432, -238, -82, null], "600 K": [-520, -324, -143, null], "900 K": [-573, -376, -188, null]}}, "conductivity_over_relaxation_time_1e18_per_ohm_m_s": {"300 K": [0.048, 0.47, 4.6, null], "600 K": [0.047, 0.46, 4.6, null], "900 K": [0.045, 0.45, 4.5, null]}, "conductivity_over_relaxation_time_by_axis_1e18_per_ohm_m_s": {"a": {"300 K": [0.072, 0.72, 7.1, null], "600 K": [0.071, 0.71, 7.0, null], "900 K": [0.07, 0.7, 6.9, null]}, "b": {"300 K": [0.041, 0.41, 4.0, null], "600 K": [0.04, 0.4, 3.9, null], "900 K": [0.039, 0.39, 3.8, null]}, "c": {"300 K": [0.03, 0.3, 2.9, null], "600 K": [0.029, 0.29, 2.8, null], "900 K": [0.028, 0.28, 2.7, null]}}, "undoped_seebeck_coefficient_microvolt_per_K": {"900 K": -489}, "undoped_seebeck_coefficient_with_scattering_by_density_of_states_microvolt_per_K": {"900 K": -775}, "undoped_seebeck_coefficient_by_axis_microvolt_per_K": {"a": {"900 K": -513}, "b": {"900 K": -406}, "c": {"900 K": -556}}, "undoped_conductivity_over_relaxation_time_1e18_per_ohm_m_s": {"900 K": 0.0014}, "undoped_conductivity_over_relaxation_time_by_axis_1e18_per_ohm_m_s": {"a": {"900 K": 0.0021}, "b": {"900 K": 0.0013}, "c": {"900 K": 0.0008}}, "undoped_carriers_of_each_sign_per_cm3": {"900 K": 2.4e+16}, "fermi_level_above_the_conduction_band_bottom_eV": {"300 K": [-0.06, 0.0, 0.12, null], "600 K": [-0.19, -0.06, 0.1, null], "900 K": [-0.33, -0.14, 0.07, null]}, "conductivity_mass_in_electron_masses": {"300 K": [0.59, 0.59, 0.61, null], "600 K": [0.6, 0.61, 0.62, null], "900 K": [0.62, 0.62, 0.63, null]}, "seebeck_mass_in_electron_masses": {"300 K": [0.63, 0.63, 0.63, null], "600 K": [0.63, 0.63, 0.64, null], "900 K": [0.64, 0.64, 0.64, null]}, "highest_power_factor_over_relaxation_time_1e10_W_per_m_K2_s": {"300 K": 3.5, "600 K": 9.9, "900 K": 18}, "doping_at_that_power_factor_per_cm3": {"300 K": 4e+19, "600 K": 1e+20, "900 K": 2e+20}, "seebeck_coefficient_at_that_power_factor_microvolt_per_K": {"300 K": -132, "600 K": -134, "900 K": -135}, "gap_of_these_bands_eV": 1.38}, "structure": {"cell": {"a": 4.225, "b": 13.765, "c": 10.831}, "sites": [["Ba", "4c", 0, 0.2652, 0.25], ["La", "4a", 0, 0, 0], ["Cu", "4c", 0, 0.5321, 0.25], ["Se", "8f", 0, 0.3573, 0.5712], ["S", "4c", 0, 0.9379, 0.25]], "relaxed_in": "r²SCAN+rVV10", "starting_structure": "a calculated one from the Open Quantum Materials Database"}, "ground_state": {"method": "r²SCAN+rVV10", "program": "dft", "energy_above_hull_meV_per_atom": 2, "magnetic_order": "none"}, "notes_on_the_results": {"notes": ["The bands have a gap of 1.38 eV, against a gap of 1.40 eV without spin–orbit coupling. r²SCAN puts empty f bands too low and filled ones too high, so these results would be unreliable if the narrow f bands of La lay near a band edge, which this calculation doesn't tell.", "Within 0.3 eV of their bottom, the conduction bands have minima at the zone-boundary point k = (0, 1, 0) (one valley). Here k is in the reciprocal axes of the conventional cell. Valleys with a barrier of under 15 meV between them count as one. Where two bands cross, the interpolation can make the crossing look like a valley.", "The sums count the calculated bands' states within 1.2 eV of the band edges, with BoltzTraP2's limit on the Fermi function's argument (fd._FD_XMAX) set to 60. For the second set, our script finds the mean squared velocity at each energy in bins of 0.005 meV, on up to eight randomly shifted k-meshes.", "BoltzTraP2 interpolated the bands from 309 k-points that symmetry leaves distinct, and misses further points near the edges by about 1 meV. The crystal's lattice planes lie up to 10.8 Å apart, so each k-point near a band edge was put on a line of 12 across the zone, at right angles to those planes. As a check, the sums were repeated with lines of half as many, and with a Fourier series that is smoother from one line to the next, each time with other random shifts. That changes the given tables of Seebeck coefficients and conductivities by 4% or less, with a coefficient's size taken as at least 86 μV/K and at most 500.", "The undoped values hang on the gap, and the coefficient above all on the assumption that electrons and holes have the same relaxation time. At 900 K they hold only for a perfect crystal, since a real one's defects can outnumber so few carriers. At 300 and 600 K so few carriers cross the gap that they aren't given.", "A null Seebeck coefficient at one doping is where the Fermi level would lie over 0.5 eV beyond the gap, which wasn't calculated."]}, "run_times": {"this_property": ["r²SCAN single point, 2 runs (12 atoms): 15 s (48 k-points) and 35 s (144 k-points) on 4 vCPUs (AMD EPYC).", "r²SCAN single point with band energies, 2 runs (12 atoms, 48 k-points): 10 s (bands at 8 k-points) and 23 s (bands at 52 k-points) on 4 vCPUs (AMD EPYC).", "r²SCAN+SOC single point with band energies, 3 runs (12 atoms, 48 k-points): from 43 s (bands at 34 k-points) to 83 s (bands at 89 k-points) on 16 vCPUs (Intel Xeon), summing to 3.0 min.", "r²SCAN+SOC single point with band energies (12 atoms, 48 k-points, bands at 170 k-points): 3.0 min on 16 vCPUs (Intel Xeon).", "BoltzTraP2, band interpolation and Boltzmann transport, 3 runs (12 atoms, 13 bands): from 9 s (309 irreducible k-points) to 10 s (205 irreducible k-points) on 4 vCPUs (Intel Xeon), summing to 29 s.", "BoltzTraP2, band interpolation and search for valleys (12 atoms, 13 bands, 145 irreducible k-points): 3 s on 4 vCPUs (AMD EPYC).", "Together these used 1.7 vCPU-hours."]}}